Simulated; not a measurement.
{"material": "R-3m As(0001) on Pm-3m Sc₃InN(100)", "family": "joints between two conductors", "design": {"substrate": "Sc3InN", "film": "As", "fit": 1}, "method": "One abrupt interface between two stoichiometric slabs in vacuum, at 0 K, with the film strained to the substrate. Indices are on the axes of each space group's standard setting. Each crystal was relaxed beforehand in r²SCAN+rVV10 in VASP. The learned potential PET-MAD ranked its faces and endings, and with D3 chose the arrangement, and but for magnetic metals and some other magnets set the film's thinning and inner displacements and each slab's far face, which DFT holds as they are. r²SCAN+rVV10 in our DFT code (PAW, 480 eV, dipole correction) relaxed up to 6 Å on each side of the interface, and the same atoms of each slab alone, for up to three pairs of endings. The values are those of the pair with the highest work of separation less the cost of its two cuts, which is the potential's less what the bare slabs gain in DFT.", "check_against_measurements": {"summary": "The works were compared with published values for 30 pairs. The 6 pairs of solid elements, whose values rest on estimated surface energies, were 0.27 J/m² off (root mean square), but the 24 of a metal on a carbide, nitride or boride, mostly measured as liquid drops and then raised by 28% (the median by which the solid metals' calculated surface energies exceed their liquids' measured surface tensions), were 1.3 J/m² too high on average, and their differences hardly beat predicting none (1.15 against 1.26 J/m²). The work functions of 41 faces, nearly all of elements, were 0.31 eV off, and 0.11 eV too low on average. Works between other compounds, and the distance, are unchecked. About a fifth of the library was added after this comparison: most of its magnets, ordered alloys and semimetals, every crystal of over 24 atoms, and those with Pr, Nd or a noble gas.", "properties": {"work of separation": {"bar": "missed, with an error in a change of 1.18 J/m², against a bar of 0.45 and 1.44 for predicting no change", "least_change_taken_as_resolved": "1.45 J/m²"}, "contact potential": {"bar": "missed, with an error in a change of 0.41 eV, against a bar of 0.30 and 0.82 for predicting no change", "least_change_taken_as_resolved": "0.45 eV"}}}, "warnings": ["Nothing tests how far the two crystals would react in time, or whether this interface could be grown. Other faces, endings or oxygen contents can give very different values."], "caution": "Some of these results are doubtful; see the notes after them.", "substrate": {"formula": "Sc3InN", "space_group": "Pm-3m", "lattice_lengths_A": [4.453, 4.453, 4.453], "face": "(100)", "cells_in_the_ending": 1, "outer_planes_before_relaxing": "Sc₂N, ScIn at 2.2 Å", "on_the_relaxed_bare_face": "each element's outermost atom lies at a depth of 0.0 Å for Sc, 0.1 Å for N and 2.3 Å for In", "bare_work_function_eV": 3.39}, "film": {"formula": "As", "space_group": "R-3m", "lattice_lengths_A": [3.765, 3.765, 10.711], "face": "(0001)", "cells_in_the_ending": 1, "outer_planes_before_relaxing": "As, As at 1.3 Å", "note": "The lattice lengths are the unstrained crystal's, and the bare levels the strained film's.", "bare_work_function_eV": 4.39}, "fit": "5 cells of As(0001) on 3 of Sc₃InN(100), with [10-10] along [011], in 59.5 Å² and 85 atoms; the film is strained by +0.4% and −3.4% in the plane and +3.6% along its normal", "values": {"work_of_separation_J_per_m2": 1.92, "shortest_distance_across_A": 2.55, "contact_potential_eV": 0.99}, "standard_errors": {}, "definitions": {"work_of_separation_J_per_m2": "The energy to part the interface into two relaxed slabs, with the film still strained.", "shortest_distance_across_A": "The shortest distance between an atom of the substrate and one of the film.", "contact_potential_eV": "The film's work function less the substrate's, on the bare faces that join."}, "search": ["the learned potential PET-MAD, with D3's dispersion, relaxed 32 placings of 2 pairs of endings, and has a work of separation of 1.92 J/m² for this one", "Sc₃InN ends, before relaxing and in one cell of its face, in Sc₂N, ScIn at 2.2 Å", "As ends, before relaxing and in one cell of its face, in As, As at 1.3 Å"], "other_endings": ["in the same DFT with Sc₃InN ending in ScIn, Sc₂N at 2.2 Å, which ranks 0.95 J/m² behind: contact potential +0.75 eV and work of separation 0.96 J/m², with a bare work function of 3.63 eV for Sc₃InN and As–Sc nearest across (its joined cell's furthest atom, of As, moved 0.31 Å)"], "bonding": "shortest distance across 2.55 Å (As–Sc, the film's atom first); contacts within 1.17 times their covalent radii and 0.7 Å of both atoms' shortest: As–Sc 23.5 per nm² at 2.55–3.16 Å", "structure": {"cell_A": [[4.453, 4.453, 0.0], [-8.906, 4.453, 0.0], [0.0, 0.0, 40.32]], "symbols": "Sc In Sc Sc N Sc In Sc Sc N Sc In Sc Sc N Sc In Sc Sc N Sc In Sc Sc N Sc In Sc Sc N Sc In Sc Sc N Sc In Sc Sc N Sc In Sc Sc N As As As As As As As As As As As As As As As As As As As As As As As As As As As As As As As As As As As As As As As As", "substrate_atoms": 45, "positions_from_the_learned_potential_A": [[-2.22, 6.68, 6.94], [-4.45, 4.45, 7.03], [-4.45, 6.68, 9.11], [-2.22, 4.45, 9.11], [-2.23, 6.68, 9.12], [-2.22, 6.68, 11.33], [-4.45, 4.45, 11.37], [-4.45, 6.68, 13.55], [-2.23, 4.45, 13.55], [-2.23, 6.68, 13.55], [-2.19, 6.68, 15.82], [-4.46, 4.46, 15.76], [-4.47, 6.7, 18.1], [-2.26, 4.48, 18.25], [-2.21, 6.67, 17.89], [-6.68, 6.68, 6.94], [-4.45, 8.9, 7.03], [0.0, 2.22, 9.11], [-6.68, 4.45, 9.11], [-6.68, 6.68, 9.12], [-6.68, 6.68, 11.33], [-4.45, 8.9, 11.37], [0.0, 2.23, 13.55], [-6.68, 4.45, 13.55], [2.23, 2.23, 13.55], [2.19, 2.19, 15.8], [4.45, 4.45, 15.82], [-0.04, 2.12, 18.33], [-6.77, 4.45, 18.31], [-6.64, 6.71, 17.86], [-2.22, 2.23, 6.94], [-0.0, 4.45, 7.03], [0.0, 6.68, 9.11], [2.23, 4.45, 9.11], [-2.23, 2.22, 9.12], [-2.22, 2.23, 11.33], [0.0, 4.45, 11.37], [-4.45, 2.23, 13.55], [2.23, 4.45, 13.55], [-2.23, 2.23, 13.55], [-2.23, 2.26, 15.82], [0.0, 4.44, 15.76], [0.02, 6.64, 18.27], [2.23, 4.42, 18.1], [-2.24, 2.24, 17.89], [0.59, 5.94, 33.38], [2.66, 5.33, 32.06], [0.2, 0.2, 29.28], [0.48, 5.83, 27.97], [2.56, 5.24, 25.57], [0.27, 0.28, 24.04], [0.51, 5.95, 21.27], [2.78, 5.26, 20.77], [-6.53, 4.16, 33.38], [-4.47, 3.55, 32.06], [-2.48, 2.87, 29.28], [-6.65, 4.04, 27.97], [-4.56, 3.46, 25.57], [-2.52, 2.83, 24.29], [-6.63, 4.07, 22.22], [-4.57, 4.45, 19.62], [-2.97, 5.05, 33.38], [-0.91, 4.44, 32.06], [1.09, 3.76, 29.28], [-3.08, 4.93, 27.97], [-1.0, 4.35, 25.57], [1.09, 3.78, 24.31], [-2.96, 4.97, 21.28], [-0.01, 4.33, 19.62], [-0.3, 2.38, 33.38], [1.77, 1.77, 32.06], [-5.15, 5.54, 29.28], [-0.41, 2.26, 27.97], [1.67, 1.68, 25.57], [-5.14, 5.55, 24.31], [-0.39, 2.27, 22.22], [-7.32, 6.03, 20.93], [3.26, 3.27, 33.38], [-3.58, 7.11, 32.06], [-1.59, 6.43, 29.28], [3.15, 3.15, 27.97], [-3.67, 7.02, 25.57], [-1.63, 6.39, 24.29], [3.16, 3.17, 22.03], [-3.64, 7.23, 20.78]], "relaxed_positions_A": [[-2.22, 6.68, 6.94], [-4.45, 4.45, 7.03], [-4.45, 6.68, 9.11], [-2.22, 4.45, 9.11], [-2.23, 6.68, 9.12], [-2.22, 6.68, 11.33], [-4.45, 4.45, 11.37], [-4.45, 6.68, 13.55], [-2.23, 4.45, 13.55], [-2.23, 6.68, 13.55], [-2.21, 6.68, 15.82], [-4.46, 4.45, 15.74], [-4.45, 6.7, 18.12], [-2.28, 4.44, 18.22], [-2.24, 6.69, 17.88], [-6.68, 6.68, 6.94], [-4.45, 8.9, 7.03], [0.0, 2.22, 9.11], [-6.68, 4.45, 9.11], [-6.68, 6.68, 9.12], [-6.68, 6.68, 11.33], [-4.45, 8.9, 11.37], [0.0, 2.23, 13.55], [-6.68, 4.45, 13.55], [2.23, 2.23, 13.55], [2.2, 2.2, 15.81], [4.45, 4.45, 15.78], [-0.0, 2.15, 18.29], [-6.76, 4.45, 18.28], [-6.65, 6.71, 17.86], [-2.22, 2.23, 6.94], [-0.0, 4.45, 7.03], [0.0, 6.68, 9.11], [2.23, 4.45, 9.11], [-2.23, 2.22, 9.12], [-2.22, 2.23, 11.33], [0.0, 4.45, 11.37], [-4.45, 2.23, 13.55], [2.23, 4.45, 13.55], [-2.23, 2.23, 13.55], [-2.23, 2.25, 15.82], [0.0, 4.45, 15.74], [-0.01, 6.63, 18.23], [2.24, 4.46, 18.12], [-2.22, 2.21, 17.87], [0.62, 5.94, 33.4], [2.69, 5.33, 32.08], [0.23, 0.2, 29.3], [0.51, 5.83, 27.99], [2.6, 5.24, 25.59], [0.29, 0.26, 24.08], [0.48, 5.97, 21.23], [2.75, 5.25, 20.82], [-6.5, 4.16, 33.4], [-4.44, 3.55, 32.08], [-2.44, 2.87, 29.3], [-6.61, 4.05, 27.99], [-4.53, 3.46, 25.59], [-2.48, 2.82, 24.32], [-6.61, 4.06, 22.2], [-4.56, 4.43, 19.6], [-2.94, 5.05, 33.4], [-0.87, 4.44, 32.08], [1.12, 3.76, 29.3], [-3.05, 4.94, 27.99], [-0.97, 4.35, 25.59], [1.11, 3.76, 24.33], [-2.96, 4.93, 21.27], [-0.03, 4.33, 19.6], [-0.27, 2.38, 33.4], [1.8, 1.77, 32.08], [-5.12, 5.54, 29.3], [-0.38, 2.26, 27.99], [1.71, 1.68, 25.59], [-5.12, 5.54, 24.33], [-0.41, 2.31, 22.19], [-7.34, 6.02, 20.95], [3.3, 3.27, 33.4], [-3.55, 7.12, 32.08], [-1.55, 6.43, 29.3], [3.18, 3.15, 27.99], [-3.64, 7.02, 25.59], [-1.6, 6.4, 24.32], [3.12, 3.13, 22.04], [-3.66, 7.2, 20.83]], "largest_force_eV_per_A": 0.017}, "notes_on_the_results": {"warnings": ["As has few states at its Fermi level, which its faces, strain or doping can therefore move, and it's calculated without spin–orbit coupling.", "The joined cell has rearranged, moving an atom of As in As by 1.4 Å, and another search could end elsewhere."]}, "run_times": ["structure search with the learned potential PET-MAD and D3 (85 atoms): 167 s on 16 vCPUs (AMD EPYC).", "r²SCAN+rVV10 relaxation of a slab in our DFT code, 5 runs (40 to 85 atoms): 38 to 386 s each on 16 vCPUs (Intel Xeon).", "r²SCAN+rVV10 single point of a slab in our DFT code, 2 runs (85 atoms): 243 to 400 s each on 60 vCPUs (AMD EPYC, Intel Xeon).", "r²SCAN+rVV10 single point of a slab in our DFT code, 3 runs (40 to 45 atoms): 95 to 291 s each on 16 vCPUs (Intel Xeon)."]}